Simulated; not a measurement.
{"formula": "Ta5W5Mo2", "space_group": "C2/m", "property": "Bader charges", "method": {"name": "r²SCAN, with Bader's analysis of the density", "program": "our DFT code", "known_error": "In our tests on over 100 crystals, our DFT code's and VASP's mean charges of an element differed by 0.01 e in the median, and by about 0.3 e at most, in perchlorates, where our DFT code's match a calculation with all the electrons."}, "notes": ["Sites are numbered by element in the order of the structure's list, and are given only where an element's atoms differ by 0.05 e or more.", "A Bader charge is not an oxidation state: in a salt it's usually smaller, and in an alloy it also counts how the atoms share the space.", "Our own script averages the atoms' charges, and gives any maximum of the density on a bond between two like atoms of a non-metal or metalloid to those atoms.", "Electrons between the atoms, as in an electride, count as an atom's unless the density has a maximum there.", "The values leave out spin–orbit coupling."], "structure": {"cell": {"a": 9.671, "b": 4.529, "c": 9.641, "beta": 109.37}, "sites": [["Ta", "2a", 0, 0, 0], ["Ta", "4i", 0.1628, 0, 0.5025], ["Ta", "4i", 0.2547, 0, 0.2507], ["W", "2d", 0, 0.5, 0.5], ["W", "4i", 0.3303, 0, 0.9948], ["W", "4i", 0.4206, 0, 0.7522], ["Mo", "4i", 0.0821, 0, 0.7539]], "relaxed_in": "r²SCAN", "starting_structure": "a calculated one from the Alexandria database"}, "values": {"mean_charges_e": {"Ta": 0.57, "W": -0.48, "Mo": -0.23}, "charges_of_unlike_sites_e": {"Ta1": 0.63, "Ta2": 0.52, "Ta3": 0.59, "W1": -0.71, "W2": -0.38, "W3": -0.46}, "mean_basin_volumes_Å3": {"Ta": 15.2, "W": 18.1, "Mo": 16.3}}, "ground_state": {"method": "r²SCAN", "program": "our DFT code", "energy_above_hull_meV_per_atom": 28, "magnetic_order": "none"}, "run_times": {"this_property": ["Our DFT code, r²SCAN single point with Bader charges (12 atoms, 540 k-points): 34 s on 16 vCPUs (AMD EPYC)."]}}